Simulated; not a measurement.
{"formula": "WMo", "space_group": "Fd-3m", "property": "phonon-limited electrical resistivity", "method": {"name": "Harmonic phonons and their coupling to the electrons by linear response in PBEsol, with spin–orbit coupling, and then the Boltzmann equation, whose result our own script scales to the converged plasma energy", "program": "dft", "known_error": "In our tests on 16 heavy metals it gave 0.6 to 1.3 times the measured resistivities, and typically 0.85 times."}, "notes": ["The resistivity is the ordered model's. Scattering by disorder is left out, and can far outweigh the phonons', so the disordered alloy's may be many times higher.", "The mesh of phonons stands for a supercell 13 Å wide. The electrons' smearing of 0.4 eV, with which the phonons were calculated, can hide a weak charge-density wave.", "The wire is a square one along an edge of the cubic cell, whose walls scatter every electron diffusely. Wires in other directions may differ: in our two tests on cubic metals, they gave up to 7% more in NiAl, and about twice as much in ReO₃.", "In our tests on 19 superconductors, which were without spin–orbit coupling, λ in PBEsol missed the value inferred from experiment by a factor of 1.4 on average.", "It's in PBEsol since the DFT code's linear response in r²SCAN doesn't take spin–orbit coupling."], "caution": "Some of these results are doubtful; see the notes after them.", "values": {"resistivity_300K_microohm_cm": 7.1, "resistivity_rise_300K_percent_per_K": 0.38, "resistivity_77K_microohm_cm": 0.84, "resistivity_of_8nm_wire_along_best_of_three_axes_300K_microohm_cm": 19, "current_weighted_mean_free_path_300K_nm": 14, "drude_lifetime_300K_fs": 14, "electronic_thermal_conductivity_by_wiedemann_franz_300K_W_per_m_K": 100, "plasma_energy_eV": 7.1, "root_mean_square_fermi_speed_1e6_m_per_s": 0.81, "states_of_both_spins_at_fermi_level_per_eV_per_atom": 0.45, "electron_phonon_coupling_lambda": 0.32, "transport_electron_phonon_coupling": 0.32, "phonon_energy_below_which_half_of_the_transport_coupling_lies_meV": 21, "phonon_energy_below_which_half_of_the_resistivity_at_77K_lies_meV": 20}, "structure": {"origin_choice": 2, "cell": {"a": 6.32}, "sites": [["W", "8a", 0.125, 0.125, 0.125], ["Mo", "8b", 0.375, 0.375, 0.375]], "relaxed_in": "r²SCAN", "starting_structure": "an ordered model of a disordered alloy, made by putting other elements into a structure from the Materials Project or the Crystallography Open Database and relaxing it with the learned potential PET-OMat"}, "ground_state": {"method": "r²SCAN", "program": "dft", "energy_above_hull_meV_per_atom": 7, "magnetic_order": "none"}, "notes_on_the_results": {"notes": ["The values aren't for the structure given, but for the one to which it relaxes again in PBEsol without spin–orbit coupling, where its volume is 1.7% smaller.", "The density of states is averaged over much less than 0.1 eV, and a mean over that range differs from it.", "In μΩ cm, the resistivity is 1207 times the transport coupling, λ_tr, over the square of the plasma energy in eV, times 0.94 for how fully 300 K excites the phonons, and times 0.99 for the rest: the current favours the states that scatter least, and the bands change within kT of the Fermi level. The rise with temperature and the value at 77 K are by Ziman's formula, which at 77 K lay 10 to 80% above the full Boltzmann equation in our tests.", "The mean free path isn't scaled to the converged plasma energy, and its convergence with the mesh for the Fermi surface wasn't checked. With an eighth of the points on the mesh for the Fermi surface, the resistivity comes out 9% lower, and the wire's differs by 2%. The density of states on the mesh for the Fermi surface is 4% above the converged one, so λ is probably about as much too high. The phonons' own mesh wasn't refined. The phonons were calculated directly at none of the wavevectors that would double the primitive cell, so an instability there could be missed.", "The remaining notes are on the crystal's structure and ground state.", "The crystal lies 7 meV per atom above another structure of this formula, one from OQMD in space group Pm-3m."]}, "run_times": {"this_property": ["PBEsol single point (4 atoms, 5×5×5 k-mesh): 5 s on 4 vCPUs (AMD EPYC).", "PBEsol relaxation, 2 runs (4 atoms): 6 s (9×9×9 k-mesh, 5 steps) and 10 s (15×15×15 k-mesh, 4 steps) on 4 vCPUs (AMD EPYC).", "PBEsol+SOC DFPT electron–phonon coupling with its ground state, Boltzmann resistivity and Eliashberg equations (4 atoms, 9×9×9 k-mesh, 3×3×3 q-mesh, 22×22×22 fine k- and q-mesh): 8.9 min on 60 vCPUs (AMD EPYC).", "Together these used 8.9 vCPU-hours."]}}